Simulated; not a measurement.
{"formula": "K2Te", "space_group": "Fm-3m", "property": "point defect", "of": {"defect": "interstitial Te"}, "method": {"name": "HSE06 supercell at one k-point, with the atoms held where r²SCAN+rVV10 left them after a search in PBEsol, and corrected for its size", "program": "VASP 6.6.1, with our DFT code for the band gap and the permittivities, and pydefect 0.10.1 for the correction"}, "notes": ["Charges from +4 to −2 were calculated, in a supercell of 48 atoms whose images lie 14.1 Å apart. There, at one mean-value k-point, away from Γ, VASP relaxed 27 defect structures with PBEsol, and then, with r²SCAN+rVV10, the best at each charge that the defect held. A relaxation stops, often at its first step in the second functional, once it is predicted to gain under 4 meV more in the first or 8 meV in the second, and that gain is counted. One that runs out of steps may have up to 50 meV left. The size correction (after Kumagai and Oba) uses a static permittivity of 5.4.", "The remaining notes are on the crystal's structure and ground state.", "The gap in r²SCAN+rVV10 is typically 20 to 30% too narrow, by our tests.", "With spin–orbit coupling a gap in r²SCAN+rVV10 is usually too narrow, so it needn't be nearer the real one than the gap without."], "caution": "Some of these results are doubtful; see the notes after them.", "structure": {"cell": {"a": 8.12}, "sites": [["K", "8c", 0.25, 0.25, 0.25], ["Te", "4a", 0, 0, 0]], "relaxed_in": "r²SCAN+rVV10", "starting_structure": "a measured one from the Crystallography Open Database"}, "values": {"host_band_gap_eV": 2.99, "stable_charges": [2, 0, -1, -2], "transition_levels": [{"charges": "+2/0", "above_valence_band_eV": 0.46, "below_conduction_band_eV": 2.54}, {"charges": "0/-1", "above_valence_band_eV": 2.16, "below_conduction_band_eV": 0.83}, {"charges": "-1/-2", "above_valence_band_eV": 2.2, "below_conduction_band_eV": 0.8}]}, "ground_state": {"method": "r²SCAN+rVV10", "program": "our DFT code", "energy_above_hull_meV_per_atom": 0, "magnetic_order": "none"}, "notes_on_the_results": {"notes": ["VASP then ran HSE06 on five of the defect's structures and on the perfect cell, with the atoms held. Those are the states that were stable in r²SCAN or might become so, and the hybrid hasn't tested any other charge. The valence-band top is the perfect cell's highest level, moved by r²SCAN's step from its k-point to the true top, and the gap of 3.0 eV is HSE06's by our DFT code. These values leave out spin–orbit coupling, which narrows the ground state's gap by 0.21 eV.", "As the Fermi level rises through the gap, the defect's charge goes from +2 to 0, then −1, then −2. (+2/0) lies 0.46 eV above the valence-band top and 2.54 eV below the conduction-band bottom. It takes more than one electron at once (negative U), and there the charge +1 lies 0.13 eV higher. (0/−1) lies 2.16 eV above the valence-band top and 0.83 eV below the conduction-band bottom. (−1/−2) lies 2.20 eV above the valence-band top and 0.80 eV below the conduction-band bottom.", "Counting from the valence-band top, the study from r²SCAN+rVV10's energies, in the same gap, has (+2/0) at 0.45 eV; (0/−1) at 1.87 eV; (−1/−2) at 2.24 eV.", "At a charge of −2, it has 8 K at 3.35 Å. At a charge of −1, with one unpaired electron and 62% of the atoms' spin on one Te, it has 8 K at 3.43 to 3.48 Å and 1 Te at 4.19 Å. At a charge of 0, it has 1 Te at 2.76 Å and 2 K at 3.27 Å, and one Te atom has moved 1.4 Å away from it. At a charge of +2, it has 3 Te at 3.06 Å and 2 K at 3.67 Å, and one K atom has moved 3.1 Å away from it.", "Each charge's spin was chosen at a k-point that splits degenerate levels, and in PBEsol unless another came close there, so a higher one may be the true one. At a charge of +2 it has pushed one K so far that it may have taken that atom's site, and left that atom as the interstitial. The two may then cost less apart. Only the nearest neighbours are listed, so longer bonds may be left out.", "The charge −1 is stable by only 0.02 eV, which is within this method's error, so it may not be stable at all. HSE06 often makes so wide a gap too narrow, by a few tenths of an eV or, in the widest, by over 2 eV, so levels may lie further from one edge or both than is given, and one just inside the true gap may be missed.", "Another form of this crystal is 1 meV per atom lower, so this one may be unstable to a distortion that this supercell can't hold."], "on_the_method": {"known_error": "This sort of defect wasn't checked systematically, but donors' levels deeper than 0.1 eV were 0.3 eV from measured ones on average, and anion vacancies' 0.5 eV."}}, "run_times": {"this_property": ["Our DFT code, r²SCAN single point, 2 runs (3 atoms): 4 s (4×4×4 k-mesh) and 4 s (7×7×7 k-mesh) on 4 vCPUs (AMD EPYC).", "Our DFT code, r²SCAN single point with band energies, 2 runs (3 atoms, 4×4×4 k-mesh): 3 s (bands at 12 k-points) and 4 s (bands at 33 k-points) on 4 vCPUs (AMD EPYC).", "Our DFT code, HSE06 single point with band energies (3 atoms, 4×4×4 k-mesh, bands at 1 k-point): 10 s on 16 vCPUs (AMD EPYC).", "Our DFT code, r²SCAN single point with band energies (3 atoms, 5×5×5 k-mesh, bands at 4 k-points): 5 s on 4 vCPUs (AMD EPYC).", "Our DFT code, r²SCAN DFPT Γ-point phonons, permittivity and Born charges with their ground state (3 atoms, 5×5×5 k-mesh, further k-points of its own for the field's response): 17 s on 4 vCPUs (AMD EPYC).", "pydefect, finite-size charge corrections, 30 runs: 2 to 3 s each on 4 vCPUs, summing to 61 s.", "Its runs, timed or not, include those on the perfect crystal, and the semilocal search for the defect's structures."]}}